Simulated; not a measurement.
{"formula": "Li2SrCl4", "space_group": "I-42d", "property": "orbital make-up of the electronic states", "method": {"name": "r²SCAN, with Löwdin's projections of the states", "program": "our DFT code", "known_error": "In our tests on 61 crystals, our DFT code and VASP agreed within 0.05 eV on a centre and 1 point on a share nine times in ten, but another choice of orbitals often changes a share by 10 to 60% of itself, and typically moves a centre by 0.1 eV, or by 0.3 for an early metal's d and 0.7 for a metal's p."}, "notes": ["Our DFT code projects the states on free atoms' orbitals, made orthogonal by Löwdin's method, and our own script averages over energy, so counts and shares are approximate.", "A shell's centre is the mean energy of the middle 80% of its filled states, over all its element's atoms, and its marks are the means around their 10% and 90% points. Its count includes its share of the bonds, so a formally empty shell has one too.", "Energies are from the valence-band top, and states are counted down to −17 eV. A shell may have gaps between its marks, so its centre is a mean and needn't be a level. Weight in a distant band can pull a mark far out, and the centre too.", "The shares of the highest filled and the lowest empty state are means over any states that are degenerate with them. Those within 0.3 eV can differ, since a flatter band nearby can outweigh that state.", "The empty d shell of Sr is projected on for the shares, and not for the counts.", "The d shell of Sr is wide enough to take in part of the neighbours' states, so its weight in the filled states can be too high.", "The remaining notes are on the crystal's structure and ground state.", "The gap of a halide in r²SCAN is typically 25 to 35% too narrow, by our tests."], "caution": "Some of these results are doubtful; see the notes after them.", "values": {"filled_shells": {"Cl 3p": {"electrons_per_atom": 5.8, "centre_eV": -1.14, "lower_mark_eV": -2.1, "upper_mark_eV": -0.3}}, "shares_within_0.3_eV_of_the_valence_band_top_percent": {"Cl 3p": 98, "Sr 4d": 1, "the rest": 1}, "shares_within_0.3_eV_of_the_conduction_band_bottom_percent": {"Sr 4d": 5, "Cl 3p": 2, "the rest": 93}, "shares_of_the_highest_filled_state_percent": {"Cl 3p": 98, "Sr 4d": 1, "the rest": 1}, "shares_of_the_lowest_empty_state_percent": {"Sr 4d": 4, "the rest": 96}}, "structure": {"cell": {"a": 9.153, "c": 7.781}, "sites": [["Li", "8d", 0.4399, 0.25, 0.125], ["Sr", "4a", 0, 0, 0], ["Cl", "16e", 0.03, 0.6941, 0.9122]], "relaxed_in": "r²SCAN", "starting_structure": "a calculated one from the Alexandria database"}, "ground_state": {"method": "r²SCAN", "program": "our DFT code", "energy_above_hull_meV_per_atom": 36, "magnetic_order": "none"}, "notes_on_the_results": {"notes": ["The rest of the states lies in shells that aren't named, such as most elements' outer s, or in no orbital, as between the atoms. At the conduction-band bottom it is so large that the named shells are a poor description. Most metals' empty p shells aren't projected on, so their neighbours' counts and shares take in part of that weight.", "The remaining notes are on the crystal's structure and ground state.", "Learned potentials relaxed some other structures of this formula and put them higher, and DFT didn't calculate them, so one may still be lower."]}, "run_times": {"this_property": ["Our DFT code, r²SCAN single point with density of states, 2 runs (14 atoms, 5×5×5 k-mesh, 10×10×10 k-mesh for the density of states): 42 to 46 s each on 16 vCPUs (Intel Xeon).", "Of these, the runs added for the analysis of the shells (methods run: r²SCAN) used 12 vCPU-minutes.", "Of these, the runs added for the analysis of the band edges (methods run: r²SCAN) used 11 vCPU-minutes.", "A calculation may also rest on runs that weren't added for it."]}}